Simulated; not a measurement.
{"material": "amorphous SiO₂/largely crystalline HfO₂ with an oxide layer of 75% In and 25% La", "family": "dipole layers between amorphous silica and largely crystalline hafnia", "design": {"dopant": "La", "codopant": "In", "share": 75}, "added_cations_1e14_per_cm2": {"In": 5.44, "La": 1.81}, "method": "Learned potentials made this structure. NEP89 quenched the two films, and PET-MAD relaxed them, and then, with every mass set to 25 u, melted the middle of the stack at 5000 K, held it at 3200 K for 4.5 ps, cooled it to 1400 K in 9 ps and then to 100 K, and relaxed it. r²SCAN at 500 eV (PAW, Γ point, dipole correction) then relaxed it for up to 12 steps, towards 0.12 eV/Å. Atoms tagged 0 stayed where the potentials put them, and those tagged 2 moved as one body. The undoped stacks' and crystalline oxides' values were calculated beforehand in the DFT code, with the same PAW files. A threshold shift is the vacuum step of a blank, which is the same stack with a layer of HfO₂, less this stack's.", "check_against_measurements": "This method missed its check: for six elements, differences between mean shifts were 0.32 V off, where 0.25 was allowed and predicting no change gives 0.44. That supports a large change's direction, and not its size. The other quantities are unchecked. No measured shift was compared for In.", "limits": "There is no silicon channel, gate metal or fixed charge, and the layer was put at the interface by hand. The potentials have no explicit long-range electrostatics. PET-MAD's energies favour large dipoles more than r²SCAN's do, so it probably exaggerates differences between layers. The slab's free faces can set its gap. The melt's height is fixed by an assumed volume for each oxide, which the added thickness mostly repeats.", "note": "This is one small glass. Its step scatters from glass to glass by 0.6 to 1.2 V, depending on the layer, so only the mean of many is a prediction. A state's shares are as the DFT code divides it among the atoms, and another division would give other shares.", "zero_of_the_shifts": "The blank only adds HfO₂ to HfO₂, which should shift nothing, yet its vacuum step lies 0.26 ± 0.05 V from that of the stack with no layer, for an unknown cause. So the zero of these shifts is unsure by about that much, and those from the blank were mostly more negative than the measured ones. This layer's mean shift is negative from the blank and positive from the stack with no layer, so the calculation doesn't show which way it moves a threshold.", "threshold_shift_of_all_cells_V": {"mean": -0.252, "standard_error": 0.069, "cells": 127, "mean_from_the_stack_with_no_layer": 0.016}, "r2SCAN": {"vacuum_step_hafnia_less_silica_eV": -0.701, "slab_gap_eV": 2.906, "highest_filled_state_shares": {"O": 0.95, "Si": 0.0, "Hf": 0.03, "In": 0.02, "La": 0.0}, "lowest_empty_state_shares": {"O": 0.55, "Si": 0.04, "Hf": 0.04, "In": 0.35, "La": 0.03}, "threshold_shift_V": -0.824, "largest_force_left_eV_per_angstrom": 0.884, "dopants": {"In": {"effective_coordination_number": 4.58, "oxygen_bond_angstrom": 2.126, "share_of_its_oxygens_on_Si": 0.58, "share_of_its_oxygens_on_Hf": 0.54}, "La": {"effective_coordination_number": 4.87, "oxygen_bond_angstrom": 2.376, "share_of_its_oxygens_on_Si": 1.0, "share_of_its_oxygens_on_Hf": 0.0}}, "Si_O_Si_bridges": 40, "oxygens_on_one_Si": 17, "O_O_bonds": 0}, "structure_from_the_learned_potentials": {"cell_angstrom": [10.5, 10.5, 29.0], "elements": "O Si Si O O O Si O O O O Si O Si Si O Si Si O O O Si Si O O O O O O O O O Si O O O Si Si O O O Si O O O O Si O Si O Si O O O O Si O O Si Si O O Si Si O O Si O Si O O O Hf O O Hf O O Hf O O O Hf Hf Hf O O Hf O O Hf O O Hf O O O Hf O O O O O O Hf Hf O O O O O O O O O O O Hf Hf O O O O O O Hf Hf O O Hf O O Hf Hf Hf O O O O Hf O Hf Hf Hf O In O O O O O In In O In O O In In La La O O O", "tags": "11011110011110101111101110110111100101000000001100000110011111001001000012212211222112212211122211111112211121121222122111212212221122222111122111111111111111111111", "positions_angstrom": [[1.715, 2.651, 9.458], [1.936, 8.206, 9.412], [0.545, 3.571, 8.835], [0.449, 1.089, 13.432], [10.302, 4.316, 10.117], [0.135, 9.0, 13.108], [3.008, 2.44, 10.466], [4.433, 6.752, 5.248], [5.133, 9.379, 5.744], [8.115, 9.345, 10.098], [4.862, 5.56, 9.493], [9.647, 5.646, 10.873], [10.041, 2.954, 16.469], [8.955, 9.348, 6.885], [4.663, 8.802, 10.941], [5.259, 4.156, 5.304], [10.403, 8.098, 11.793], [7.385, 8.685, 11.376], [0.273, 6.501, 11.706], [4.34, 1.893, 9.614], [5.591, 0.616, 15.151], [8.358, 6.497, 8.138], [4.821, 7.278, 13.599], [3.564, 3.754, 11.193], [2.088, 3.073, 13.618], [4.256, 7.725, 7.686], [8.993, 6.5, 9.635], [8.608, 5.117, 11.986], [6.817, 6.023, 8.062], [2.442, 1.387, 11.57], [8.715, 7.838, 11.98], [6.926, 9.584, 12.601], [5.532, 0.806, 9.411], [9.848, 2.943, 7.861], [9.446, 10.3, 8.099], [6.067, 7.92, 10.709], [4.066, 5.213, 5.682], [2.031, 1.554, 13.153], [5.896, 3.523, 7.715], [5.955, 1.586, 5.789], [10.474, 4.151, 5.572], [6.244, 3.152, 6.169], [1.408, 8.662, 7.922], [2.59, 8.597, 5.681], [10.284, 9.016, 5.959], [8.441, 7.936, 7.459], [5.544, 2.25, 15.445], [9.631, 1.048, 10.387], [6.064, 0.06, 6.403], [7.864, 3.404, 5.982], [1.165, 8.214, 6.389], [2.559, 4.74, 5.235], [1.379, 4.453, 7.738], [7.181, 1.172, 9.496], [4.18, 8.198, 12.373], [1.242, 4.994, 6.186], [0.971, 6.608, 6.218], [2.438, 6.64, 9.22], [10.39, 10.253, 14.197], [8.648, 0.228, 9.468], [5.253, 10.288, 10.64], [6.816, 4.097, 10.084], [9.262, 3.897, 6.646], [3.867, 6.323, 8.475], [3.319, 8.842, 10.007], [5.434, 0.229, 7.902], [4.122, 8.143, 6.088], [0.725, 8.598, 10.466], [6.134, 4.733, 8.776], [9.126, 5.378, 7.288], [7.634, 10.082, 6.246], [3.843, 5.244, 7.281], [3.971, 2.422, 18.436], [5.54, 7.716, 21.949], [5.539, 10.439, 21.755], [0.0, 5.132, 16.435], [9.04, 7.715, 21.947], [7.292, 5.229, 23.71], [0.725, 8.544, 17.074], [7.666, 7.803, 15.536], [9.042, 10.439, 21.756], [0.289, 2.788, 23.76], [9.04, 3.936, 23.337], [9.091, 5.271, 19.581], [7.315, 2.155, 18.318], [3.789, 5.23, 23.71], [9.038, 2.465, 21.947], [4.005, 7.851, 18.175], [3.789, 8.038, 23.762], [7.289, 2.788, 23.765], [9.219, 10.08, 19.465], [0.17, 1.213, 20.088], [2.88, 9.074, 16.931], [9.041, 9.185, 23.339], [0.29, 8.038, 23.762], [0.291, 10.48, 23.712], [8.854, 0.212, 14.578], [1.98, 5.594, 19.514], [7.474, 8.958, 19.55], [9.171, 4.858, 14.891], [8.769, 3.355, 19.139], [7.273, 6.082, 20.076], [9.034, 0.984, 18.021], [0.289, 5.23, 23.71], [2.04, 3.935, 23.337], [7.502, 7.722, 17.606], [3.824, 6.549, 20.065], [5.896, 3.495, 18.87], [7.29, 10.478, 23.712], [3.884, 1.266, 20.121], [3.461, 4.208, 19.171], [9.042, 5.189, 21.753], [4.248, 2.594, 16.409], [2.041, 10.438, 21.755], [5.54, 5.19, 21.754], [5.54, 2.465, 21.95], [7.318, 1.036, 20.064], [5.54, 3.936, 23.337], [7.289, 6.601, 22.236], [5.746, 8.917, 17.726], [3.903, 9.202, 19.605], [0.204, 6.392, 20.163], [2.04, 2.464, 21.947], [1.864, 4.774, 16.134], [3.79, 2.789, 23.763], [3.79, 1.349, 22.238], [5.424, 5.27, 19.591], [7.29, 8.037, 23.764], [2.039, 5.189, 21.754], [2.04, 9.185, 23.338], [0.509, 4.429, 18.549], [2.035, 1.722, 18.175], [0.289, 6.6, 22.236], [5.541, 9.186, 23.339], [0.288, 1.35, 22.237], [2.039, 7.716, 21.946], [3.79, 10.479, 23.713], [6.282, 6.614, 13.177], [0.167, 7.043, 16.008], [0.09, 2.379, 18.335], [0.636, 9.351, 19.04], [7.289, 1.35, 22.238], [3.789, 6.601, 22.236], [5.761, 10.116, 19.56], [2.958, 0.517, 13.93], [3.771, 9.963, 15.348], [2.079, 6.998, 18.128], [5.0, 8.351, 14.81], [0.654, 9.852, 15.559], [6.986, 2.532, 16.227], [9.191, 8.801, 17.713], [3.247, 4.162, 14.848], [8.752, 2.607, 14.908], [5.576, 1.035, 18.139], [7.025, 9.609, 14.626], [8.721, 6.006, 17.764], [5.527, 6.42, 17.972], [2.17, 0.044, 19.645], [8.222, 6.342, 13.876], [8.446, 2.731, 11.244], [5.394, 4.488, 12.118], [3.94, 5.928, 13.785], [5.164, 3.294, 14.24], [7.632, 2.676, 13.253]]}, "structure_after_r2SCAN": {"cell_angstrom": [10.5, 10.5, 29.0], "elements": "O Si Si O O O Si O O O O Si O Si Si O Si Si O O O Si Si O O O O O O O O O Si O O O Si Si O O O Si O O O O Si O Si O Si O O O O Si O O Si Si O O Si Si O O Si O Si O O O Hf O O Hf O O Hf O O O Hf Hf Hf O O Hf O O Hf O O Hf O O O Hf O O O O O O Hf Hf O O O O O O O O O O O Hf Hf O O O O O O Hf Hf O O Hf O O Hf Hf Hf O O O O Hf O Hf Hf Hf O In O O O O O In In O In O O In In La La O O O", "tags": "11011110011110101111101110110111100101000000001100000110011111001001000012212211222112212211122211111112211121121222122111212212221122222111122111111111111111111111", "positions_angstrom": [[1.707, 2.546, 9.297], [2.039, 8.219, 9.388], [0.545, 3.571, 8.835], [1.053, 1.197, 13.492], [10.327, 4.275, 10.125], [0.607, 9.005, 12.946], [3.027, 2.525, 10.257], [4.433, 6.752, 5.248], [5.133, 9.379, 5.744], [8.259, 9.532, 10.192], [4.909, 5.654, 9.468], [9.73, 5.628, 10.823], [11.135, 3.078, 15.943], [8.955, 9.348, 6.885], [4.815, 8.869, 11.026], [5.259, 4.156, 5.304], [10.609, 8.084, 11.739], [7.585, 8.753, 11.428], [0.393, 6.471, 11.615], [4.403, 1.977, 9.518], [6.376, 0.716, 14.796], [8.358, 6.497, 8.138], [5.137, 7.386, 13.77], [3.392, 3.972, 10.818], [2.694, 3.265, 13.562], [4.256, 7.725, 7.686], [9.015, 6.496, 9.626], [8.672, 5.114, 11.928], [6.817, 6.023, 8.062], [2.616, 1.52, 11.45], [8.949, 7.924, 11.965], [7.137, 9.612, 12.678], [5.555, 0.854, 9.382], [9.848, 2.943, 7.861], [9.446, 10.3, 8.099], [6.239, 8.013, 10.743], [4.066, 5.213, 5.682], [2.571, 1.744, 13.057], [5.896, 3.523, 7.715], [5.955, 1.586, 5.789], [10.474, 4.151, 5.572], [6.244, 3.152, 6.169], [1.408, 8.662, 7.922], [2.59, 8.597, 5.681], [10.284, 9.016, 5.959], [8.441, 7.936, 7.459], [6.696, 2.395, 14.675], [9.607, 1.422, 10.266], [6.064, 0.06, 6.403], [7.864, 3.404, 5.982], [1.165, 8.214, 6.389], [2.559, 4.74, 5.235], [1.379, 4.453, 7.738], [7.18, 1.252, 9.433], [4.469, 8.3, 12.52], [1.242, 4.994, 6.186], [0.971, 6.608, 6.218], [2.45, 6.632, 9.209], [11.151, 10.186, 14.094], [8.698, 0.404, 9.433], [5.285, 10.375, 10.65], [6.718, 4.149, 10.135], [9.262, 3.897, 6.646], [3.867, 6.323, 8.475], [3.446, 8.722, 10.114], [5.434, 0.229, 7.902], [4.122, 8.143, 6.088], [0.814, 8.621, 10.383], [6.134, 4.733, 8.776], [9.126, 5.378, 7.288], [7.634, 10.082, 6.246], [3.843, 5.244, 7.281], [5.126, 2.537, 17.859], [6.684, 7.853, 21.303], [6.683, 10.576, 21.11], [0.794, 5.256, 15.844], [10.184, 7.852, 21.302], [8.436, 5.366, 23.064], [1.733, 8.517, 16.712], [8.38, 7.753, 15.281], [10.186, 10.576, 21.11], [1.433, 2.926, 23.114], [10.184, 4.074, 22.691], [10.283, 5.297, 19.045], [8.414, 2.272, 17.735], [4.933, 5.367, 23.065], [10.182, 2.602, 21.302], [5.155, 8.02, 17.481], [4.933, 8.175, 23.117], [8.433, 2.925, 23.12], [10.295, 10.2, 18.932], [1.287, 1.312, 19.475], [3.779, 9.634, 16.937], [10.185, 9.323, 22.693], [1.434, 8.175, 23.116], [1.435, 10.617, 23.067], [9.68, 0.036, 14.675], [3.107, 5.685, 18.753], [8.537, 9.054, 19.078], [9.928, 4.842, 14.395], [9.802, 3.446, 18.556], [8.419, 6.291, 19.378], [10.138, 1.058, 17.425], [1.433, 5.367, 23.065], [3.184, 4.073, 22.691], [8.526, 7.702, 17.376], [4.938, 6.664, 19.373], [6.993, 3.588, 18.348], [8.434, 10.616, 23.067], [5.01, 1.317, 19.483], [4.618, 4.316, 18.598], [10.186, 5.326, 21.107], [5.417, 2.82, 15.825], [3.185, 10.575, 21.11], [6.684, 5.327, 21.108], [6.684, 2.602, 21.304], [8.446, 1.137, 19.466], [6.684, 4.073, 22.692], [8.433, 6.738, 21.591], [6.94, 9.093, 17.127], [5.131, 9.2, 19.071], [1.38, 6.554, 19.488], [3.184, 2.601, 21.302], [2.753, 4.842, 16.233], [4.934, 2.926, 23.117], [4.934, 1.486, 21.593], [6.527, 5.388, 18.987], [8.434, 8.174, 23.118], [3.183, 5.326, 21.108], [3.184, 9.322, 22.692], [1.562, 4.358, 18.345], [3.184, 1.859, 17.529], [1.433, 6.737, 21.59], [6.685, 9.323, 22.693], [1.432, 1.487, 21.592], [3.184, 7.853, 21.3], [4.934, 10.617, 23.068], [6.549, 6.745, 13.248], [1.237, 7.106, 15.445], [1.232, 2.442, 17.79], [1.66, 9.392, 18.652], [8.433, 1.487, 21.593], [4.933, 6.738, 21.59], [6.86, 10.253, 18.996], [3.749, 0.835, 13.579], [4.412, 10.362, 15.15], [3.246, 7.2, 17.44], [5.202, 8.301, 15.118], [1.8, 9.841, 15.177], [7.957, 2.755, 15.772], [10.247, 8.784, 17.25], [4.038, 4.099, 14.873], [9.786, 2.448, 14.593], [6.671, 1.141, 17.554], [7.77, 9.658, 14.654], [9.93, 6.007, 17.185], [6.659, 6.528, 17.345], [3.354, 0.028, 18.927], [8.491, 6.23, 13.809], [8.156, 2.776, 11.418], [5.038, 4.992, 11.849], [4.21, 6.039, 13.845], [5.988, 3.432, 13.534], [8.051, 2.062, 13.514]]}, "run_times": ["melt and quench of 2 cells with the learned potential PET-MAD, 64 runs (164 atoms): 2,007 to 5,425 s each on 4 vCPUs (AMD EPYC, Intel Xeon).", "r²SCAN relaxation, 127 runs (164 atoms): 134 to 1,088 s each on 16 vCPUs (AMD EPYC, Intel Xeon).", "HSE06 single point, 4 runs (164 atoms): 428 to 749 s each on 16 vCPUs (AMD EPYC)."]}